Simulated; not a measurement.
{"formula": "Rb2S3", "space_group": "Cmc2_1", "property": "second-order optical susceptibility", "method": {"name": "r²SCAN perturbation theory to third order, for the electrons at low frequency with the ions held, on the structure from r²SCAN+rVV10", "program": "The DFT code, with our own scripts for the figures over directions", "known_error": "In our tests on 17 crystals with gaps over 1.5 eV in r²SCAN, a main entry was typically 15% from the one measured with infrared light and at worst 3 times it, in NaNO₂, and small entries were far rougher."}, "notes": ["The response has local fields but no excitons, and keeps r²SCAN's own gap, which is about 1.6 eV on its k-mesh, though a mesh can miss the band edges.", "d is half of χ⁽²⁾, in Voigt's notation with x, y and z along a, b and c. Symmetry, and Kleinman's at low frequency, gives the entries that aren't listed, and all change sign in the inverted crystal.", "A powder's d is Kurtz and Perry's root mean square over orientations, which ignores phase matching. The largest d is a size, without its sign.", "The remaining notes are on the crystal's structure and ground state.", "The gap in r²SCAN+rVV10 is typically 20 to 30% too narrow, by our tests."], "caution": "The crystal's structure or ground state is in some doubt; see the notes after the results.", "structure": {"cell": {"a": 7.449, "b": 10.387, "c": 7.616}, "sites": [["Rb", "4a", 0, 0.0733, 0], ["Rb", "4a", 0, 0.3957, 0.2258], ["S", "4a", 0, 0.2949, 0.6869], ["S", "8b", 0.2248, 0.3383, 0.8406]], "relaxed_in": "r²SCAN+rVV10", "starting_structure": "a measured one from the Crystallography Open Database"}, "values": {"powder_d_pm_per_V": 26.5, "largest_d_with_pump_and_harmonic_polarised_alike_pm_per_V": 42.3, "light_polarised_for_that_d": "at θ = 41° from z and φ = 0° from x", "d_pm_per_V": {"d33": -34.9, "d31": -28.0, "d32": -3.5}, "refractive_indices_for_light_polarised": {"along a": 2.08, "along b": 1.771, "along c": 1.873}, "miller_ratio_pm_per_V": 1.413}, "ground_state": {"method": "r²SCAN+rVV10", "program": "dft", "energy_above_hull_meV_per_atom": 0, "magnetic_order": "none"}, "notes_on_the_results": {"notes": ["Miller's ratio is the powder's d over the cube of the mean linear susceptibility. The run bounds its own numerical error at 0.15 pm/V in an entry of d.", "The remaining notes are on the crystal's structure and ground state.", "Learned potentials relaxed some other structures of this formula and put them higher, and DFT didn't calculate them, so one may still be lower."]}, "run_times": {"this_property": ["r²SCAN DFPT Raman tensors and χ⁽²⁾ with their ground state (10 atoms, 48 k-points, 100-point k-mesh for the density and further k-points of its own for the field's response): 69 s on 16 vCPUs (AMD EPYC)."]}}